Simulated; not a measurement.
{"formula": "SrMg2Pt", "space_group": "Cmcm", "property": "Bader charges", "method": {"name": "r²SCAN, with Bader's analysis of the density", "program": "our DFT code", "known_error": "In our tests on over 100 crystals, our DFT code's and VASP's mean charges of an element differed by 0.01 e in the median, and by about 0.3 e at most, in perchlorates, where our DFT code's match a calculation with all the electrons."}, "notes": ["A Bader charge is not an oxidation state: in a salt it's usually smaller, and in an alloy it also counts how the atoms share the space.", "Our own script averages the atoms' charges, and gives any maximum of the density on a bond between two like atoms of a non-metal or metalloid to those atoms.", "Electrons between the atoms, as in an electride, count as an atom's unless the density has a maximum there.", "The values leave out spin–orbit coupling."], "structure": {"cell": {"a": 4.34, "b": 11.297, "c": 8.13}, "sites": [["Sr", "4c", 0, 0.0514, 0.25], ["Mg", "8f", 0, 0.3296, 0.0618], ["Pt", "4c", 0, 0.7691, 0.25]], "relaxed_in": "r²SCAN", "starting_structure": "a calculated one from the Materials Cloud three-dimensional crystals database, as copied in the data set Massive Atomic Diversity"}, "values": {"mean_charges_e": {"Sr": 1.28, "Mg": 1.07, "Pt": -3.43}, "mean_basin_volumes_Å3": {"Sr": 22.0, "Mg": 13.9, "Pt": 49.9}}, "ground_state": {"method": "r²SCAN", "program": "our DFT code", "energy_above_hull_meV_per_atom": 0, "magnetic_order": "none"}, "run_times": {"this_property": ["Our DFT code, r²SCAN single point with Bader charges (8 atoms, 480 k-points): 14 s on 4 vCPUs (AMD EPYC)."]}}